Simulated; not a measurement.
{"series": "Loss of X from Zr(OiPr)X3 as a radical, in the gas", "what_changes": "the ligand X", "about": "These values are gathered from the members' own records, and the series may have further members that aren't given here. A pair of members is compared in the methods that have both. The methods disagree on it if two put it in opposite orders, each by more than any stated margin, and it's otherwise too close to tell if one is within that margin. Signs are counted likewise. A percentage is null where the mean size is within the margin. Agreement between methods doesn't show that they're right.", "quantities": [{"quantity": "the reaction's enthalpy at 298 K, in kJ/mol", "methods_and_checks": ["Single points, in Gaussian bases, on PBE0-D3(BJ) structures, with shared vibrational and spin–orbit terms. CCSD(T) is in a triple-zeta basis, with MP2's correction to quadruple zeta. A member may never have been made. The check that follows covers only the members that are marked as within it. On 30 measured transition metals' bond enthalpies (nearly all to F, Cl or methyl, and none of them to Zr or Hf), ωB97M-V is off by a mean of 18 kJ/mol (4.8%), and passes the marks that were set beforehand."], "members": [{"member": "ZrCl3(OiPr) (X = Cl)", "ωB97M-V": 486.3, "PBE0-D3(BJ)": 484.1, "r²SCAN-D4": 490.1, "ωB97M(2)": 484.8, "CCSD(T)": 481.2}, {"member": "Zr(NMe2)3(OiPr) (X = NMe2, dimethylamido)", "ωB97M-V": 366.3, "PBE0-D3(BJ)": 350.2, "r²SCAN-D4": 340.2, "ωB97M(2)": 369.2, "CCSD(T)": 369.5}, {"member": "Zr(OMe)3(OiPr) (X = OMe, methoxo)", "ωB97M-V": 465.3, "PBE0-D3(BJ)": 447.8, "r²SCAN-D4": 443.2, "ωB97M(2)": 467.8, "CCSD(T)": 472.7}], "agreement": {"margin": 4.0, "all methods": {"on_each_member's_sign": {"agree": 3, "disagree": 0}, "on_each_pair's_order": {"agree": 3, "disagree": 0}}, "PBE0-D3(BJ) against ωB97M-V": {"on_each_member's_sign": {"agree": 3, "disagree": 0}, "on_each_pair's_order": {"agree": 3, "disagree": 0}, "mean_difference": -11.9, "mean_absolute_difference_as_percent_of_the_mean_size": 2.7, "mean_absolute_difference_in_changes_between_members_as_percent_of_their_mean_size": 12.8}, "r²SCAN-D4 against ωB97M-V": {"on_each_member's_sign": {"agree": 3, "disagree": 0}, "on_each_pair's_order": {"agree": 3, "disagree": 0}, "mean_difference": -14.8, "mean_absolute_difference_as_percent_of_the_mean_size": 3.9, "mean_absolute_difference_in_changes_between_members_as_percent_of_their_mean_size": 24.9}, "ωB97M(2) against ωB97M-V": {"on_each_member's_sign": {"agree": 3, "disagree": 0}, "on_each_pair's_order": {"agree": 3, "disagree": 0}, "mean_difference": 1.3, "mean_absolute_difference_as_percent_of_the_mean_size": 0.5, "mean_absolute_difference_in_changes_between_members_as_percent_of_their_mean_size": 3.7}, "CCSD(T) against ωB97M-V": {"on_each_member's_sign": {"agree": 3, "disagree": 0}, "on_each_pair's_order": {"agree": 3, "disagree": 0}, "mean_difference": 1.83, "mean_absolute_difference_as_percent_of_the_mean_size": 1.2, "mean_absolute_difference_in_changes_between_members_as_percent_of_their_mean_size": 10.4}}}, {"quantity": "the length of the bond that breaks, in Å", "methods_and_checks": ["Relaxed in PBE0-D3(BJ), in the DFT code. On 33 measured gas-phase bond lengths, PBE0-D3(BJ) is off by a mean of 0.009 Å (0.5%), and passes the marks that were set beforehand."], "members": [{"member": "ZrCl3(OiPr) (X = Cl)", "PBE0-D3(BJ)": 2.345}, {"member": "Zr(NMe2)3(OiPr) (X = NMe2, dimethylamido)", "PBE0-D3(BJ)": 2.047}, {"member": "Zr(OMe)3(OiPr) (X = OMe, methoxo)", "PBE0-D3(BJ)": 1.926}]}]}